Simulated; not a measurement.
{"formula": "YbAl3(BO3)4", "space_group": "R32", "property": "lattice thermal conductivity", "of": {"temperature_K": 300}, "method": {"name": "the phonons' Boltzmann equation with three-phonon, four-phonon and isotope scattering but none by spins, and wave-like tunnelling between branches, on forces from r²SCAN", "program": "The DFT code, phono3py 4.13 and FourPhonon 1.3, with our own scripts for the force constants", "known_error": "In our test of r²SCAN near 300 K on 44 crystals that are bonded in three dimensions, it lay typically 13% above single crystals' measured values and 50% above polycrystals', and one in ten was off by a factor of 2. None of those was a metal or a magnet, or held hydrogen."}, "notes": ["The conductivity is a mean over directions, for the perfect lattice as it is at 0 K, whether or not that survives to this temperature.", "The force constants were fitted to the forces in 36 randomly displaced supercells, with Born charges found by perturbation theory with PBEsol+U, on the crystal as relaxed in that, with a U of 5.4 eV on Yb.", "The strongest bonds set the cubic forces' share, which says little of a loosely held atom.", "The carriers' medians are weighted by the heat that each mode carries, and that of the free path needn't be the product of the other two. These medians follow whichever modes still carry the heat, so more scattering can raise them.", "Branches are counted from the lowest at each wavevector.", "The phonons' mesh has 375 wavevectors, and a listed mode's share of the heat is that of all its equivalent wavevectors together. The modes nearest Γ also stand for the longer waves that the mesh misses, so their shares, and those of the lowest frequencies, depend on the mesh.", "Tunnelling between branches is in the conductivity, and is left out of the shares of the heat and of the medians.", "An element's sites are numbered in the order in which the structure lists them.", "The heat capacity and the diffusivity too are the vibrations' alone.", "Wavevectors q are in the reciprocal axes of the conventional cell. After ≡ comes the shortest equivalent one.", "The values leave out spin–orbit coupling.", "The remaining notes are on the crystal's structure and ground state.", "r²SCAN binds trivalent Yb too weakly, by about 0.6 eV for each Yb atom beyond its usual error, and divalent YbCl₂ by 0.4, in our tests against measurement. It also puts Yb's filled 4f levels too high, which narrows the gap of a compound of divalent Yb or closes it.", "Beside the open 4f shell of trivalent Ce, Eu or Yb, the gap in r²SCAN usually opens at the 4f levels, and was 4 to 8 times too narrow in our tests on five oxides.", "r²SCAN can choose the wrong magnetic order, or give one to a crystal that really has none."], "caution": "Some of these results are doubtful; see the notes after them.", "values": {"conductivity_W_per_m_K": 5.8, "conductivity_by_axis_W_per_m_K": {"a": 5.4, "b": 5.4, "c": 6.6}, "isotopically_pure_conductivity_W_per_m_K": 5.9, "conductivity_in_100_nm_grains_W_per_m_K": 5.1, "conductivity_by_axis_within_one_100_nm_grain_W_per_m_K": {"a": 5.0, "b": 5.0, "c": 5.5}, "frequency_below_which_heat_is_carried_in_100_nm_grains_cm-1": {"50%": 159, "90%": 349}, "percent_of_heat_by_the_lowest_three_branches_in_100_nm_grains": 31, "lattice_thermal_diffusivity_mm2_per_s": 2.1, "isochoric_heat_capacity_MJ_per_m3_K": 2.72, "heat_carriers": {"median_free_path_nm": 8.7, "median_speed_km_per_s": 3.3, "median_lifetime_ps": 2.4, "percent_of_heat_capacity_that_carries_half_the_heat": 4.6}, "frequency_below_which_heat_is_carried_cm-1": {"50%": 140, "90%": 333}, "percent_of_heat_by_frequency_cm-1": {"0 to 50": 11, "50 to 100": 25, "100 to 150": 16, "150 to 200": 18, "200 to 250": 9, "250 to 300": 8, "300 to 350": 5, "350 to 400": 2, "400 to 450": 2, "over 450": 5}, "percent_of_heat_by_branch": {"1": 12, "2": 14, "3": 11, "4": 14, "5": 10, "6": 11, "7 to 60": 28}, "modes_that_carry_the_most_heat": [{"branch": 3, "at": "q = (0, 0, 1/5)", "equivalent_wavevectors": 2, "frequency_cm-1": 65, "speed_km_per_s": 5.4, "lifetime_ps": 28, "percent_of_heat": 4.2}, {"branch": 1, "at": "q = (1/5, 0, 0)", "equivalent_wavevectors": 6, "frequency_cm-1": 31, "speed_km_per_s": 3.5, "lifetime_ps": 16, "percent_of_heat": 2.4}, {"branch": 2, "at": "q = (1/5, 0, 0)", "equivalent_wavevectors": 6, "frequency_cm-1": 37, "speed_km_per_s": 4.2, "lifetime_ps": 12, "percent_of_heat": 2.4}, {"branch": 1, "at": "q = (0, 0, 1/5)", "equivalent_wavevectors": 2, "frequency_cm-1": 35, "speed_km_per_s": 3.7, "lifetime_ps": 23, "percent_of_heat": 1.6}, {"branch": 6, "at": "q = (1/5, 1/5, 1/5)", "equivalent_wavevectors": 12, "frequency_cm-1": 186, "speed_km_per_s": 7.2, "lifetime_ps": 2.1, "percent_of_heat": 1.6}, {"branch": 3, "at": "q = (0, 1/5, 1/5)", "equivalent_wavevectors": 6, "frequency_cm-1": 78, "speed_km_per_s": 4.8, "lifetime_ps": 5.5, "percent_of_heat": 1.5}, {"branch": 6, "at": "q = (1/5, 1/5, 0)", "equivalent_wavevectors": 6, "frequency_cm-1": 180, "speed_km_per_s": 9.2, "lifetime_ps": 2.2, "percent_of_heat": 1.4}, {"branch": 2, "at": "q = (0, 0, 1/5)", "equivalent_wavevectors": 2, "frequency_cm-1": 39, "speed_km_per_s": 3.8, "lifetime_ps": 15, "percent_of_heat": 1.1}], "heat_capacity_weighted_anharmonic_linewidth_percent_of_frequency": 1.5, "cubic_forces_at_classical_thermal_displacements_percent_of_harmonic": 12, "four_phonon_percent_of_heat_carrying_phonons_scattering": 9, "tunnelling_percent_of_conductivity": 12}, "structure": {"cell": {"a": 9.268, "c": 7.198}, "sites": [["Yb", "3a", 0, 0, 0], ["Al", "9d", 0.4443, 0, 0], ["B", "3b", 0, 0, 0.5], ["B", "9e", 0.5565, 0, 0.5], ["O", "9e", 0.1488, 0, 0.5], ["O", "9e", 0.4083, 0, 0.5], ["O", "18f", 0.033, 0.8168, 0.1866]], "relaxed_in": "r²SCAN", "starting_structure": "a measured one from the Crystallography Open Database"}, "ground_state": {"method": "r²SCAN", "program": "dft", "energy_above_hull_meV_per_atom": 0, "magnetic_order": "ferromagnetic", "kind_of_order_is_decided_in_this_method": false}, "notes_on_the_results": {"notes": ["The forces are those of the ferromagnetic state that was calculated, at 0 K. Its spins then have less symmetry than the crystal, so the fit averages the force constants over their domains, and misses the harmonic forces by 1.8%. Heat that the spins carry is left out, and so is their scattering of phonons. That scattering would lower the lattice's part, above all where the spins are disordered. In our test at 300 K, MnF₂, MnO and MnTe, and NiO and Fe₂O₃ with a U, came out at 0.7 to 1.4 times their measured conductivities, but Cr₂O₃ at 3.4 times.", "The conductivity would be 11% higher without four-phonon scattering, and 2% lower in the relaxation-time approximation.", "Our own correction for the longest sound waves, which phono3py's mesh samples poorly, gives 7% of the conductivity.", "The grains' walls are taken to scatter every phonon. The conductivity in grains includes 0.72 W/(m K) of tunnelling, which was calculated again with the walls' scattering added to the modes' widths. The values by axis within one grain include tunnelling.", "Tunnelling isn't calculated again for the mean values without four-phonon scattering and with one isotope of each element, but is held at 0.71 W/(m K).", "By the fitted force constants, the lowest optical mode at Γ is 73 cm⁻¹, with 46% of its kinetic energy on Yb and 43% on O (23% on O2 and 14% on O3); and the lowest mode of the waves that double the cell, at q = (0, 1/2, 1) ≡ (1/2, 1/2, 0), is 50 cm⁻¹, moving the atoms mostly perpendicular to c, with 81% of its kinetic energy on Yb and 15% on O (10% on O3). A mode can be low because its atoms are heavy, so these shares needn't show which atom is held most loosely.", "The fitted force constants give no imaginary phonon.", "Its harmonic spectrum, by frozen waves, isn't settled, since shifts of the atoms by about 0.003 Å changed the energy or the moments by more than harmonic forces allow. So its stability isn't known, and the same may have spoilt the numbers here.", "The remaining notes are on the crystal's structure and ground state.", "The magnetic order is undecided, since the lowest states are too close to rank with confidence.", "A distortion to a lower symmetry strains the crystal by up to 0.5% and shifts atoms by up to 0.05 Å, which is averaged out in the structure that is given."]}, "run_times": {"this_property": ["Drawing of randomly displaced supercells: 3 s on 4 vCPUs (AMD EPYC).", "r²SCAN single point, 40 runs (spin-polarised): from 3.3 min (120 atoms, 24 k-points) to 29 min (200 atoms, 40 k-points) on 16 vCPUs, summing to 5.0 h.", "PBEsol+U single point, 5 runs (spin-polarised): from 23 s (40 atoms, 32 k-points) to 2.0 min (40 atoms, 108 k-points) on 16 vCPUs (AMD EPYC), summing to 5.5 min.", "PBEsol+U search for the lowest filling of the orbitals (40 atoms, 8 k-points, spin-polarised, light settings): 4.1 min on 4 vCPUs (AMD EPYC).", "PBEsol+U relaxation (40 atoms, 48 k-points, spin-polarised, 8 steps): 3.9 min on 16 vCPUs (AMD EPYC).", "PBEsol+U single point with band energies, 3 runs (20 atoms, 216 k-points, spin-polarised): from 26 s (bands at 42 k-points) to 51 s (bands at 242 k-points) on 16 vCPUs (AMD EPYC), summing to 1.7 min.", "PBEsol+U DFPT permittivity and Born charges with their ground state (20 atoms, 150 k-points, spin-polarised): 5.9 min on 16 vCPUs (AMD EPYC).", "phono3py and FourPhonon, phonon Boltzmann transport with three-phonon scattering and randomly sampled four-phonon processes, after a fit of force constants to given forces (20 atoms, 375 three-phonon q-points): 4.3 min on 16 vCPUs (Intel Xeon).", "Together these used 85 vCPU-hours."]}}